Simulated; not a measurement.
{"formula": "Cs2CeBr5", "space_group": "Pnma", "property": "orbital make-up of the electronic states", "method": {"name": "r²SCAN+U (U = 1 eV on Ce), with Löwdin's projections of the states", "program": "dft", "known_error": "We haven't tested it with a U on an f shell, and without a U another choice of orbitals often changes a share by 10 to 60% of itself, and typically moves a centre by 0.1 eV, or by 0.3 for an early metal's d and 0.7 for a metal's p."}, "notes": ["The DFT code projects the states on free atoms' orbitals, made orthogonal by Löwdin's method, and our own script averages over energy, so counts and shares are approximate.", "A shell's centre is the mean energy of the middle 80% of its filled states, over all its element's atoms, and its marks are the means around their 10% and 90% points. Its count includes its share of the bonds, so a formally empty shell has one too.", "Energies are from the valence-band top, and states are counted down to −12 eV, or −17 for Cs 5p, Ce 5d and Br 4p. A shell may have gaps between its marks, so its centre is a mean and needn't be a level. Weight in a distant band can pull a mark far out, and the centre too.", "The U lowers the filled states of the shell that it acts on and raises the empty ones, so these figures depend on its size.", "The shares of the highest filled and the lowest empty state are means over any states that are degenerate with them. Those within 0.3 eV can differ, since a flatter band nearby can outweigh that state.", "The rest of the states lies in shells that aren't named, such as most elements' outer s, or in no orbital, as between the atoms. Most metals' empty p shells aren't projected on, so their neighbours' counts and shares take in part of that weight.", "The empty d shell of Cs isn't projected on, so the other atoms' shares take in part of that weight.", "The d shell of Ce is wide enough to take in part of the neighbours' states, so its weight in the filled states can be too high.", "These states are calculated without spin–orbit coupling, which would split Br 4p, Ce 4f and Cs 5p.", "The remaining notes are on the crystal's structure and ground state.", "In our tests on UO₂, CeO₂ and CeF₃, the gap in r²SCAN+U was about 1 to 3 eV too narrow (against the measured gaps in Chen and Kaltsoyannis, J. Phys. Chem. C 126, 11426, 2022; Lukens et al., Chemical Science, 2023; and Itoh et al., Journal of Luminescence, 2009).", "r²SCAN+U can choose the wrong magnetic order, or give one to a crystal that really has none."], "caution": "The crystal's structure or ground state is in some doubt; see the notes after the results.", "structure": {"cell": {"a": 14.296, "b": 9.665, "c": 9.025}, "sites": [["Cs", "8d", 0.1688, 0.0104, 0.0738], ["Ce", "4c", 0.0044, 0.25, 0.567], ["Br", "4c", 0.0127, 0.25, 0.8981], ["Br", "4c", 0.1807, 0.25, 0.401], ["Br", "4c", 0.3047, 0.25, 0.8575], ["Br", "8d", 0.0635, 0.5454, 0.6658]], "relaxed_in": "r²SCAN+U (U = 1 eV on Ce)", "starting_structure": "a calculated one from the Alexandria database"}, "values": {"filled_shells": {"Cs 5p": {"electrons_per_atom": 6.0, "centre_eV": -7.42, "lower_mark_eV": -7.5, "upper_mark_eV": -7.3}, "Ce 5d": {"electrons_per_atom": 1.6, "centre_eV": null, "lower_mark_eV": null, "upper_mark_eV": -1.8}, "Ce 4f": {"electrons_per_atom": 1.2, "centre_eV": -0.15, "lower_mark_eV": -1.7, "upper_mark_eV": 0.0}, "Br 4p": {"electrons_per_atom": 5.5, "centre_eV": -1.98, "lower_mark_eV": -2.9, "upper_mark_eV": -1.2}}, "shares_within_0.3_eV_of_the_valence_band_top_percent": {"Ce 4f": 96, "Br 4p": 3}, "shares_within_0.3_eV_of_the_conduction_band_bottom_percent": {"Ce 4f": 97, "Br 4p": 2, "Ce 5d": 1, "the rest": 1}, "shares_of_the_highest_filled_state_percent": {"Ce 4f": 97, "Br 4p": 3}, "shares_of_the_lowest_empty_state_percent": {"Ce 4f": 98, "Br 4p": 1}, "other_spins_edge_below_the_valence_band_top_eV": 1.02, "other_spins_edge_above_the_conduction_band_bottom_eV": 0.89, "top_and_bottom_have_opposite_spins": false}, "ground_state": {"method": "r²SCAN+U", "program": "dft", "energy_above_hull_meV_per_atom": 0, "magnetic_order": "ferromagnetic", "kind_of_order_is_decided_in_this_method": false}, "notes_on_the_results": {"notes": ["Part of Ce 5d lies far down, among the s bands, which pull its lower mark down to −13.4 eV, and can pull its centre too, which comes out at −3.56 eV, so neither is given as a value.", "The highest energy at which Cs 5p holds most of the states is −7.26 eV, and the next band begins 3.90 eV above that.", "The remaining notes are on the crystal's structure and ground state.", "The magnetic order is undecided, since the lowest states are too close to rank with confidence.", "The electrons with a U may settle in several states, and this is the lowest that a search found in this cell."]}, "run_times": {"this_property": ["r²SCAN+U single point with density of states (32 atoms, 3×3×3 k-mesh, 144-point k-mesh for the density of states, spin-polarised): 19 min on 16 vCPUs (Intel Xeon)."]}}